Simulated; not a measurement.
{"formula": "Ba3GaGe3", "space_group": "Imm2", "property": "relaxed structure and formation energy", "method": {"name": "r²SCAN", "program": "dft", "known_error": "On alloys and other crystals with few anions or none in our tests, it missed measured formation enthalpies by 0.05 eV per atom and volumes by 1.5% on average. Its competing phases and elements may have used any of our builds. Put on one zero, their energies agreed within 0.13 meV per atom in nine of ten, but about one magnetic run in fifty ended in another state."}, "notes": ["A learned potential took the relaxation's first steps, and DFT finished it. No distortion of lower symmetry was looked for, except any that an order of spins or orbitals brings, so the crystal may be unstable against one.", "The hull is built from a list of measured and predicted phases of these elements, in the same method. Most of those were relaxed by a learned potential and then loosely by DFT, which in a few left the potential's cell as it was.", "The states at the Fermi level are averaged over about 0.1 eV.", "A label such as Ba1 counts that element's sites, in the structure's order.", "The formation energy is relative to bcc Ba, α-Ga and diamond Ge.", "Our list of phases has no other structure of this formula, so none was compared."], "values": {"formation_energy_eV_per_atom": -0.676, "energy_above_hull_meV_per_atom": 12, "cohesive_energy_eV_per_atom": 3.62, "band_gap_eV": 0.0, "states_at_fermi_level_per_eV_per_atom": 0.38, "unenhanced_sommerfeld_coefficient_mJ_per_K2_per_mol_of_atoms": 0.9, "density_g_per_cm3": 5.39, "volume_Å3_per_atom": 30.76, "magnetic_order": "none", "dimensions_of_bonding": 3, "is_polar": true, "nearest_neighbours_Å": {"Ga–Ge": 2.52, "Ge–Ge": 2.6, "Ba–Ge": 3.44, "Ba–Ga": 3.46}, "neighbours": {"Ba1": "7 Ge (4 at 3.44, 2 at 3.46 and 1 at 3.66 Å) and 8 Ba (2 at 4.12, 4 at 4.26 and 2 at 4.29 Å)", "Ba2": "2 Ga at 3.46 Å, 5 Ge (4 at 3.47 and 1 at 3.55 Å) and 8 Ba (4 at 4.26, 2 at 4.28 and 2 at 4.29 Å)", "Ba3": "8 Ge (4 at 3.52, 2 at 3.66 and 2 at 3.71 Å), 4 Ga at 3.59 Å and 6 Ba (2 at 4.12, 2 at 4.28 and 2 at 4.29 Å)", "Ga": "3 Ge (1 at 2.52 and 2 at 2.54 Å) and 6 Ba (2 at 3.46 and 4 at 3.59 Å)", "Ge1": "2 Ge at 2.60 Å (111° apart) and 7 Ba (4 at 3.44, 1 at 3.55 and 2 at 3.66 Å)", "Ge2": "2 Ga at 2.54 Å (115° apart) and 7 Ba (4 at 3.47, 1 at 3.66 and 2 at 3.71 Å)", "Ge3": "1 Ga at 2.52 Å, 2 Ge at 2.60 Å and 6 Ba (2 at 3.46 and 4 at 3.52 Å)"}, "lowest_mixture_of_other_formulas": [{"formula": "BaGe", "space_group": "Cmcm", "share_of_atoms": 0.571, "formation_energy_eV_per_atom": -0.719, "structure_is_from": "the Materials Project"}, {"formula": "BaGaGe", "space_group": "P6_3/mmc", "share_of_atoms": 0.429, "formation_energy_eV_per_atom": -0.647, "structure_is_from": "the Materials Project"}], "energy_above_that_mixture_meV_per_atom": 12}, "structure": {"cell": {"a": 4.294, "b": 5.07, "c": 19.785}, "sites": [["Ba", "2a", 0, 0, 0], ["Ba", "2a", 0, 0, 0.365], ["Ba", "2b", 0, 0.5, 0.6778], ["Ga", "2b", 0, 0.5, 0.2462], ["Ge", "2a", 0, 0, 0.5446], ["Ge", "2a", 0, 0, 0.8149], ["Ge", "2b", 0, 0.5, 0.1187]], "relaxed_in": "r²SCAN", "before_relaxation": {"source": "a calculated one from the Alexandria database", "space_group": "Imm2", "cell": {"a": 4.356, "b": 5.083, "c": 19.923}, "sites": [["Ba", "2a", 0, 0, 0], ["Ba", "2a", 0, 0, 0.3646], ["Ba", "2b", 0, 0.5, 0.6783], ["Ga", "2b", 0, 0.5, 0.2464], ["Ge", "2a", 0, 0, 0.5444], ["Ge", "2a", 0, 0, 0.8158], ["Ge", "2b", 0, 0.5, 0.1186]]}}, "notes_on_the_results": {"notes": ["The relaxed crystal is itself among the listed phases, one from Alexandria.", "No lower state came from starting with parallel or opposed spins."]}, "run_times": {"relaxation_and_ground_state": ["The learned potential PET-MAD, first guess at the structure, which DFT may not use (7 atoms): 13 s on 4 vCPUs (AMD EPYC).", "r²SCAN single point, 9 runs (7 atoms): from 12 s (160 k-points, light settings) to 28 s (160 k-points, spin-polarised, light settings) on 4 vCPUs (AMD EPYC), summing to 3.2 min.", "r²SCAN single point, 4 runs (14 atoms, spin-polarised, light settings): from 18 s (120 k-points) to 26 s (98 k-points) on 16 vCPUs (AMD EPYC), summing to 84 s.", "r²SCAN relaxation (7 atoms, 240 k-points, 5 steps): 13 s on 16 vCPUs (AMD EPYC).", "r²SCAN single point with band energies (7 atoms, 200 k-points, bands at 220 k-points): 13 s on 16 vCPUs (AMD EPYC).", "Together these used 43 vCPU-minutes."]}}